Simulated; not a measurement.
{"fragment": "BHF", "formula": "BHF", "face": "Mo(321)", "about": "Part of a network of reactions for the thermal atomic layer deposition of Mo on itself. The slab was cut from the crystal at rev-vdW-DF2's lattice (a = 3.149 Å), and is 8.2 Å thick, with its lowest 45% of atoms held. It has narrow (110) terraces, between close-packed steps. In rev-vdW-DF2's tests of this slab with Cl, CO and an adatom, a finer k-mesh than the energies' moved an energy of adsorption by up to 0.02 eV (0.9%), a wider cell (where the site was the same) by 0.010 eV (0.5%), and more held layers by 0.007 eV (0.4%), where the percentages are of those energies' mean size.", "method": "Plane-wave PAW DFT. rev-vdW-DF2 made the structures and vibrations, from starts that learned potentials proposed, and r²SCAN+rVV10, optB88-vdW and RPBE are single points on those structures. optB88-vdW is close kin to rev-vdW-DF2, so their agreement shows little, and RPBE has no dispersion, so it binds large fragments too weakly. A star marks what is adsorbed. Each fragment is alone in its cell on a clean face, where a film that grows is crowded and rough. Energies are electronic, with no zero-point energy unless they say so. The slab is Mo66, with its lowest 30 atoms held, in a cell of 1.11 nm² by 25 Å, with a dipole correction. Its k-mesh is 2×2 shifted for structures and 3×3 for energies, which are extrapolated from a Gaussian smearing of 0.2 eV. Each energy had a search for lower electronic states. rev-vdW-DF2's also tested for a magnet, and the other methods have spin only where it found one. Free molecules and solids were relaxed in rev-vdW-DF2 too, in cells and meshes of their own, and each method has one cutoff for them and the slab. Atoms count as bonded within 1.22 times the sum of their covalent radii plus 0.1 Å, and hollows of different stacking aren't told apart. Wavenumbers are with the slab held still, so by the reduced mass the stretch of a bond to one of its atoms is too low, by up to about half where that atom is much the lighter.", "search": "The learned potential PET-MAD relaxed 40 starts, which were made by docking it at random sites. It then tried 16 changes to the lowest. Another learned potential relaxed 96 more starts. DFT relaxed 5 of the proposed structures.", "known_errors": ["Against 9 binding energies of H, O and small molecules on Ru, Rh and Ir, derived from measurements, the mean absolute error was 0.33 eV (29% of the mean size) in rev-vdW-DF2, 0.49 (43%) in r²SCAN+rVV10, 0.33 (29%) in optB88-vdW and 0.29 (25%) in RPBE. In rev-vdW-DF2, all of them were too strong. RPBE's error is mostly that of NH₃ and two alkanes, which it binds too weakly or not at all. In rev-vdW-DF2, 7 differences between them of over 0.2 eV (0.61 on average) were 25% off, and 100% had the right sign. So rev-vdW-DF2 missed our pass mark (0.2 eV and 25%, with differences under 50% off and 85% right in sign). Trends between faces are barely tested. No measured case had a halogen, a precursor or a large ligand, or was on Mo or a compound.", "A random 75 early fragments were searched again, about three times as hard and from another seed. In rev-vdW-DF2 that found a state over 0.1 eV lower (3% of a mean formation energy) in 6 of them, by at most 0.8 eV. The larger ones among them had had about 50 to 65 starts on PET-MAD, where later ones have 112."], "first_starts_that_became_something_else_on_PET-MAD": {"BF* + H*": 8}, "formation_energy_eV": {"reaction": "BH3(g) + HF(g) → BHF* + 1.5 H2(g)", "rev-vdW-DF2": -3.18, "r²SCAN+rVV10": -3.43, "optB88-vdW": -3.06, "RPBE": -2.57, "range": "0.86 eV, 28% of their mean size (0.37 eV without RPBE)", "signs": "agree"}, "in_rev-vdW-DF2": {"bonded": "B to 4 Mo; H to 1 Mo; F to 1 Mo", "bonds_to_the_slab_Å": {"B1–Mo(s)": [2.24, 2.32, 2.54, 2.6], "H2–Mo(s)": [1.83], "F3–Mo(s)": [2.41]}, "own_bonds_Å": {"B1–H2": 1.34, "B1–F3": 1.44}, "bader_charge_e": -0.8, "bader_charges_e": {"B1": 0.53, "H2": -0.48, "F3": -0.85}, "work_function_eV": {"clean": 4.45, "with_it": 4.5}, "d_band_centre_of_the_bonded_atoms_when_clean_eV": -0.2, "largest_move_of_a_slab_atom_Å": 0.08, "wavenumbers_cm-1": "109 167 245 283 394 414 882 1529 1642", "poses_and_their_eV_above_it_on_the_structures_mesh": [["B to 4 Mo; H to 1 Mo; F to 1 Mo", 0.0], ["B to 4 Mo; H to 1 Mo; F to 1 Mo", 0.16], ["B to 3 Mo; H to 1 Mo", 0.25], ["B to 3 Mo; H to 1 Mo", 0.33]], "structure_Å": "B1 0.00 0.00 0.46; H2 1.09 0.55 1.01; F3 -0.59 -0.58 1.63; Mo(s) -1.24 0.39 -1.47; Mo(s) 0.78 -1.50 -1.44; Mo(s) 1.71 0.90 -0.68; Mo(s) -1.18 -2.28 0.03"}, "run_times": ["a search for a fragment's poses with the learned potential PET-MAD (69 atoms): 143 s on 16 vCPUs (AMD EPYC).", "relaxations with a learned potential, and not DFT (69 atoms): 21 s on one shared H100.", "rev-vdW-DF2 relaxation of a slab, 6 runs (66 to 69 atoms): 29 to 346 s each on 16 vCPUs (AMD EPYC, Intel Xeon).", "rev-vdW-DF2 single point on a slab, with a search for lower electronic states, 3 runs (66 to 69 atoms): 16 to 325 s each on 16 vCPUs (AMD EPYC).", "r²SCAN+rVV10 single point on a slab, with a search for lower electronic states, 2 runs (66 to 69 atoms): 117 to 171 s each on 16 vCPUs (AMD EPYC).", "optB88-vdW single point on a slab, with a search for lower electronic states, 2 runs (66 to 69 atoms): 36 to 70 s each on 16 vCPUs (AMD EPYC).", "RPBE single point on a slab, with a search for lower electronic states, 2 runs (66 to 69 atoms): 34 to 160 s each on 16 vCPUs (AMD EPYC, Intel Xeon).", "rev-vdW-DF2 force constants of an adsorbate by finite differences in the DFT code (69 atoms): 480 s on 16 vCPUs (AMD EPYC)."]}